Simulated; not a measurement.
{"formula": "Mg2VBr6", "space_group": "P-31m", "property": "one free layer's structure and bands, and the energy to peel it off the crystal", "method": {"name": "r²SCAN+U+rVV10 (U = 1 eV on V), with HSE06 for the gap that is marked so", "program": "dft", "known_error": "Layers with moments or a Hubbard U are all but untested against measurement, and in our tests of r²SCAN+rVV10 on others its exfoliation energies lay within the wide scatter of measurements for three crystals and 35% under the one measurement for a fourth, the gaps of 11 monolayers were on average a fifth narrower than tunnelling spectra give on a substrate (which itself narrows them), and the ionisation energies of three dichalcogenides were within 0.15 eV of the usual values on a substrate, so that with the narrow gaps their affinities came out 0.4 to 0.6 eV too large, while wide-gap BN's ionisation energy was 1.5 eV too small. Those tests were all without HSE06."}, "notes": ["The gap is called direct or indirect in the zone of the layer's magnetic cell.", "X lies along the layer's a, and Y along its b.", "The layer's gap and levels depend on the Hubbard U, and on the program: in our tests on three such layers, two programs' gaps differed by 0.03 to 0.5 eV.", "The layer's values leave out spin–orbit coupling.", "The free layer keeps the order of spins that it has within the crystal, and no other was tried.", "The shortest contact between the crystal's layers is Br–Br.", "The layer was relaxed with about 14 Å of vacuum between its images, keeping its symmetry, and wasn't tested for distortions or unstable vibrations. Its cell is converged to about 0.3% by its stress, with any steps made between relaxations in fixed cells.", "The space group and the ground state are the bulk crystal's, as are the sizes of the errors in the later notes, though their warnings about the method hold for the layer too.", "The remaining notes are on the crystal's structure and ground state.", "In our tests on five chlorides and bromides, the gap in r²SCAN with a U was up to 1.5 eV too narrow.", "r²SCAN+U+rVV10 can choose the wrong magnetic order, or give one to a crystal that really has none."], "caution": "Some of these results are doubtful; see the notes after them.", "values": {"exfoliation_energy_meV_per_Å2": 12.2, "exfoliation_energy_meV_per_atom": 51, "layer_band_gap_eV": 3.46, "layer_gap_is_direct": null, "layer_least_direct_gap_eV": 3.47, "layer_least_direct_gap_at": "S", "layer_band_gap_hse06_eV": 4.52, "layer_ionisation_energy_eV": 6.15, "layer_electron_affinity_eV": 2.69, "layer_magnetic_order": "antiferromagnetic", "layer_thickness_between_outermost_nuclei_Å": 3.0, "layer_strain_when_freed_percent": 0.0, "layer_spacing_in_the_crystal_Å": 6.24, "shortest_contact_between_layers_Å": 3.92}, "structure": {"free_layer": {"layer_group_in_its_standard_setting": "p-31m", "cell": {"a": 6.608, "b": 11.446, "gamma": 90.0}, "columns": ["element", "x", "y", "height_Å", "moment_within_its_sphere_μB"], "atoms": [["Mg", 0.0, 0.3333, 0.0, 0.0], ["Mg", 0.0, 0.6666, 0.0, 0.0], ["Mg", 0.5, 0.1666, 0.0, 0.0], ["Mg", 0.5, 0.8334, 0.0, 0.0], ["V", 0.0, 0.0, 0.0, -2.59], ["V", 0.5, 0.5, 0.0, 2.59], ["Br", 0.1686, 0.5, -1.498, 0.0], ["Br", 0.6686, 0.0, -1.498, 0.0], ["Br", 0.1657, 0.1657, -1.497, 0.01], ["Br", 0.1657, 0.8343, -1.497, 0.01], ["Br", 0.6657, 0.3343, -1.497, -0.01], ["Br", 0.6657, 0.6657, -1.497, -0.01], ["Br", 0.3343, 0.3343, 1.497, -0.01], ["Br", 0.3343, 0.6657, 1.497, -0.01], ["Br", 0.8343, 0.1657, 1.497, 0.01], ["Br", 0.8343, 0.8343, 1.497, 0.01], ["Br", 0.3314, 0.0, 1.498, 0.0], ["Br", 0.8314, 0.5, 1.498, 0.0]], "relaxed_in": "r²SCAN+U+rVV10 (U = 1 eV on V)"}, "bulk_crystal": {"cell": {"a": 6.608, "c": 6.237}, "sites": [["Mg", "2c", "1/3", "2/3", 0], ["V", "1a", 0, 0, 0], ["Br", "6k", 0.3315, 0, 0.2398]], "relaxed_in": "r²SCAN+U+rVV10 (U = 1 eV on V)", "starting_structure": "a guess, made by putting other elements into another crystal's structure, and relaxing or resizing it with learned potentials"}}, "ground_state": {"method": "r²SCAN+U+rVV10", "program": "dft", "energy_above_hull_meV_per_atom": 0, "magnetic_order": "antiferromagnetic"}, "notes_on_the_results": {"notes": ["The layer's gap comes out indirect, with its valence top at X and its conduction bottom at Y, but by under 0.1 eV, too little for the method to settle.", "In HSE06, by the DFT code, at the same positions and without spin–orbit coupling, the layer's gap is 4.52 eV. The crystal's gap in HSE06 is 4.40 eV.", "The cell given is the layer's magnetic one, with 2 times the area of its chemical cell."]}, "run_times": {"this_property": ["r²SCAN+U+rVV10 single point, 9 runs (18 atoms, spin-polarised): from 6 s (40 k-points) to 36 s (8 k-points, cell with vacuum) on 16 vCPUs, summing to 2.8 min.", "r²SCAN+U+rVV10 relaxation in a fixed cell, 3 runs (18 atoms, 8 k-points, spin-polarised, cell with vacuum): from 22 s to 28 s (both of those: 4 steps) on 16 vCPUs (Intel Xeon), summing to 77 s.", "r²SCAN+U+rVV10 single point with band energies, 3 runs (18 atoms, 8 k-points, spin-polarised, cell with vacuum): from 30 s (bands at 26 k-points) to 4.0 min (bands at 94 k-points) on 16 vCPUs, summing to 5.2 min.", "HSE06 single point with band energies (18 atoms, 4 k-points, bands at 4 k-points, spin-polarised, cell with vacuum): 79 s on 32 vCPUs (Intel Xeon).", "HSE06 single point with band energies (18 atoms, 12 k-points, bands at 4 k-points, spin-polarised): 49 s on 16 vCPUs (Intel Xeon).", "Together these used 3.4 vCPU-hours."]}}